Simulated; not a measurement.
{"formula": "RbTbSnBr6", "space_group": "P312", "property": "effective masses", "method": {"name": "r²SCAN+rVV10 without spin–orbit coupling or phonons, as the bare bands' conductivity masses, averaged over each edge's carriers at 300 K", "program": "Our DFT code and BoltzTraP2 26.3.1"}, "notes": ["A carrier's mass is the harmonic mean over directions.", "The distance to the next band is the least at one k-point, among the states within 0.1 eV of the edge.", "Spin–orbit coupling on its heavy atoms can change the masses markedly.", "Real 4f levels, which are left out, can lie within the gap, and then take the place of a band edge.", "Coordinates of k are in the reciprocal axes of the conventional cell.", "The remaining notes are on the crystal's structure and ground state.", "Tb is calculated as trivalent, with its 4f electrons held in the core, so their moment and levels are left out. Its PAW file is pslibrary's, regenerated with an added f projector that was set by agreement with VASP.", "The gap in r²SCAN+rVV10 is usually too narrow, but the 4f levels that are left out, above all Pr's and Tb's, can really lie inside a wide gap, and make the real one narrower still.", "With spin–orbit coupling a gap in r²SCAN+rVV10 is usually too narrow, so it needn't be nearer the real one than the gap without.", "The ground state's values with spin–orbit coupling are our DFT code's without it, plus the changes that VASP finds in r²SCAN, since our DFT code can't add it with our PAW files that hold 4f electrons in the core."], "caution": "Some of these results are doubtful; see the notes after them.", "values": {"electron_mass_mₑ": 1.7, "electron_masses_by_direction_mₑ": {"in the ab plane": 1.6, "along c": 2.0}, "electron_density_of_states_mass_mₑ": 2.2, "effective_density_of_conduction_states_at_300_K_per_cm3": 8.4e+19, "conduction_bottom_at": "near k = (0.67, −0.33, 0.22)", "distance_to_the_next_conduction_band_eV": 0.16, "hole_mass_mₑ": 4.9, "hole_masses_by_direction_mₑ": {"in the ab plane": 4.8, "along c": 5.1}, "hole_density_of_states_mass_mₑ": 5.5, "effective_density_of_valence_states_at_300_K_per_cm3": 3.3e+20, "valence_top_at": "near k = (0.67, −0.33, 0.22)", "distance_to_the_next_valence_band_eV": 1.1}, "structure": {"cell": {"a": 7.535, "c": 6.983}, "sites": [["Rb", "1a", 0, 0, 0], ["Tb", "1d", "1/3", "2/3", 0.5], ["Sn", "1f", "2/3", "1/3", 0.5], ["Br", "6l", 0.0159, 0.3818, 0.265]], "relaxed_in": "r²SCAN+rVV10", "starting_structure": "a calculated one from the Alexandria database"}, "ground_state": {"method": "r²SCAN+rVV10", "program": "our DFT code", "energy_above_hull_meV_per_atom": 39, "magnetic_order_without_4f_moments": "none"}, "notes_on_the_results": {"notes": ["The remaining notes are on the crystal's structure and ground state.", "The ground state's band edges weren't searched for again with spin–orbit coupling, so its gap with that may be too wide."], "on_the_method": {"known_error": "We have no test on bands as narrow as its holes', whose masses depend strongly on the functional, and whose real carriers often hop as small polarons."}}, "run_times": {"this_property": ["Our DFT code, r²SCAN+rVV10 single point with band energies, 2 runs (9 atoms, 36 k-points): 11 s (bands at 2 k-points) and 14 s (bands at 24 k-points) on 4 vCPUs (Intel Xeon).", "Our DFT code, r²SCAN+rVV10 single point with band energies, 4 runs (9 atoms, 36 k-points): from 10 s (bands at 93 k-points) to 36 s (bands at 320 k-points) on 16 vCPUs (Intel Xeon), summing to 87 s.", "BoltzTraP2, band interpolation and Boltzmann transport (9 atoms, 5 bands, 231 irreducible k-points): 6 s on 4 vCPUs (AMD EPYC).", "Together these used 25 vCPU-minutes."]}}